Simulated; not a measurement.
{"formula": "CaSc2Pd9", "space_group": "R-3m", "property": "electric field gradients and quadrupole couplings", "method": {"name": "r²SCAN", "program": "our DFT code", "known_error": "In our tests on 74 crystals, 83 quadrupole couplings of various elements lay typically 10% from the measured ones, and within 25% four times in five, though small ones can be far off."}, "notes": ["The gradients are for atoms at rest. Vzz is the tensor's principal value of largest size. A coupling is the size of eQVzz/h, for the isotope's tabulated quadrupole moment Q (Stone, IAEA, INDC(NDS)-0833, 2021). A site's number counts its element's sites in the structure's order."], "caution": "Some of these results are doubtful; see the notes after them.", "structure": {"cell": {"a": 5.262, "c": 26.262}, "sites": [["Ca", "3a", 0, 0, 0], ["Sc", "6c", 0, 0, 0.1405], ["Pd", "3b", 0, 0, 0.5], ["Pd", "6c", 0, 0, 0.3335], ["Pd", "18h", 0.1644, 0.8356, 0.2462]], "relaxed_in": "r²SCAN", "starting_structure": "a guess, made by putting other elements into a known structure and scaling its cell"}, "values": {"sites": {"Ca": {"Vzz_1e21_V_per_m2": 2.84, "asymmetry": 0.0, "isotope": "43Ca", "quadrupole_coupling_size_MHz": 2.8, "highest_NQR_line_MHz": 0.601}, "Sc": {"Vzz_1e21_V_per_m2": 0.93, "asymmetry": 0.0, "Vzz_axis": "along c", "isotope": "45Sc", "quadrupole_coupling_size_MHz": 4.94, "highest_NQR_line_MHz": 1.06}, "Pd1": {"Vzz_1e21_V_per_m2": -8.65, "asymmetry": 0.0, "isotope": "105Pd", "quadrupole_coupling_size_MHz": 138, "highest_NQR_line_MHz": 41.4}, "Pd2": {"Vzz_1e21_V_per_m2": -3.87, "asymmetry": 0.0, "isotope": "105Pd", "quadrupole_coupling_size_MHz": 61.8, "highest_NQR_line_MHz": 18.5}, "Pd3": {"Vzz_1e21_V_per_m2": -8.01, "asymmetry": 0.91, "isotope": "105Pd", "quadrupole_coupling_size_MHz": 128, "highest_NQR_line_MHz": 34.3}}}, "ground_state": {"method": "r²SCAN", "program": "our DFT code", "energy_above_hull_meV_per_atom": 184, "magnetic_order": "none"}, "notes_on_the_results": {"notes": ["The gradient at Pd1, Pd2 and Pd3 is what is left of large parts that cancel. In our repeats of gradients over 0.3 × 10²¹ V/m² that passed our other checks, our DFT code's and VASP's sizes differed by over a quarter at 3 of 36 sites of Pd and 12 of 55 of Pt.", "At Ca, Pd1, Pd2 and Pd3, a coarser mesh of k-points may change the gradient by up to a quarter, or by 0.04 × 10²¹ V/m² where it is small.", "Where the asymmetry is near 1, Vzz's sign and axis say little."]}, "run_times": {"this_property": ["Our DFT code, r²SCAN single point with electric field gradients (12 atoms, 864 k-points): 11 s on 16 vCPUs (Intel Xeon).", "Our DFT code, r²SCAN single point with electric field gradients (12 atoms, 500 k-points): 40 s on 4 vCPUs (Intel Xeon).", "Together these used 5.6 vCPU-minutes."]}}